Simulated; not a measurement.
{"formula": "NaGa(NH2)4", "space_group": "P2_1/c", "property": "band gap under pressure", "method": {"name": "r²SCAN+rVV10, from cells of slightly less and more volume with the shape and atoms relaxed, at 0 K", "program": "dft", "known_error": "In our tests of r²SCAN on nine mostly stiff crystals without moments, the gap's dE/d ln V was on average 1.0 eV from the measured one and its dE/dP 7 meV per GPa, though a soft crystal's error per GPa can be many times that."}, "notes": ["Its molecules, chains or layers are only weakly bound to one another, so the modulus, and any slope per GPa, is rough.", "The remaining notes are on the crystal's structure and ground state.", "The gap in r²SCAN+rVV10 is typically 20 to 30% too narrow, by our tests."], "caution": "The crystal's structure or ground state is in some doubt; see the notes after the results.", "values": {"gap_slope_with_pressure_meV_per_GPa": 128, "gap_slope_with_log_volume_eV": -1.51, "least_direct_gap_slope_with_log_volume_eV": -1.47, "hydrostatic_bulk_modulus_GPa": 11.8}, "structure": {"cell": {"a": 7.211, "b": 5.69, "c": 13.078, "beta": 94.91}, "sites": [["Na", "4e", 0.1888, 0.3241, 0.1725], ["Ga", "4e", 0.2776, 0.6597, 0.3568], ["N", "4e", 0.0834, 0.7581, 0.4402], ["N", "4e", 0.2294, 0.7456, 0.2154], ["N", "4e", 0.2508, 0.177, 0.8555], ["N", "4e", 0.5266, 0.7521, 0.403], ["H", "4e", 0.1117, 0.5757, 0.9657], ["H", "4e", 0.0967, 0.6602, 0.5056], ["H", "4e", 0.191, 0.2366, 0.918], ["H", "4e", 0.0984, 0.6931, 0.6962], ["H", "4e", 0.3181, 0.8692, 0.1918], ["H", "4e", 0.3718, 0.2681, 0.8535], ["H", "4e", 0.53, 0.5729, 0.92], ["H", "4e", 0.4361, 0.1734, 0.0283]], "relaxed_in": "r²SCAN+rVV10", "starting_structure": "a calculated one from the Materials Project"}, "ground_state": {"method": "r²SCAN+rVV10", "program": "dft", "energy_above_hull_meV_per_atom": 1, "band_gap_eV": 3.42, "magnetic_order": "none"}, "notes_on_the_results": {"notes": ["With 2% less and more volume (steps of 0.02 in ln V), and the shape and atoms relaxed, the pressure changes by +0.25 and −0.22 GPa, which is a bulk modulus of 11.8 GPa. Each 1% of volume changes a by 0.23%, b by 0.42% and c by 0.38%, and the angles too.", "The r²SCAN+rVV10 gap changes by +31 meV when squeezed and by −29 meV when stretched, so dE/d ln V is −1.51 eV and dE/dP is 127.9 meV per GPa.", "The least direct gap changes by +30 meV when squeezed and by −28 meV when stretched, so its dE/d ln V is −1.47 eV and its dE/dP is 124.1 meV per GPa.", "The remaining notes are on the crystal's structure and ground state.", "The crystal's relaxation moved far from the starting structure."]}, "run_times": {"this_property": ["r²SCAN+rVV10 relaxation in a fixed cell, 9 runs (56 atoms, 80 k-points): from 17 s (1 step) to 50 s (7 steps) on 16 vCPUs, summing to 5.2 min.", "r²SCAN+rVV10 single point with band energies, 3 runs (56 atoms, 24 k-points, bands at 32 k-points): 10 to 13 s each on 16 vCPUs (AMD EPYC), summing to 35 s.", "Together these used 93 vCPU-minutes."]}}